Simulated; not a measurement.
{"what": "the Si 2p and O 1s XPS lines at a defect", "defect": "a vacancy of O", "place": "1.4 Å into the amorphous SiO₂ from interface 2, GaN(1-100) under SiO₂", "stack": "SiO₂ on GaN(1-100)", "series": ["XPS lines: the O vacancy in a stack of SiO₂ on GaN(1-100), by its depth at interface 2, GaN(1-100) under SiO₂"], "model": "The clean cell has 269 atoms and is 12.7 × 10.4 Å in the plane. It repeats 13 Å of GaN and 12 Å of amorphous SiO₂, with no vacuum. In the plane the GaN has r²SCAN's lattice constant (a = 3.184 Å). The film is one small, fully bonded network of about 2.2 g/cm³, which stands in for the glass. Each face has seven Ga–O and seven N–Si bonds to the film. The cell is one of 48 networks that were annealed by switching bonds under a model of springs, with four H atoms on chosen sorts of site. The learned potential PET-MAD relaxed the lowest, and r²SCAN chose among eight for a low energy, a clean gap, a small field in the channel and a usual density. The cell was aged until 47 anneals and pushes with PET-MAD proposed nothing that r²SCAN put 0.01 eV lower. r²SCAN then relaxed its atoms and its period. A real interface has many local structures, and this is only one.", "method": "XPS binding energies by ΔSCF in VASP 6.6.1, with plane waves to 420 eV and PAW potentials, in the screened hybrid HSE06, the meta-GGA r²SCAN and the GGA PBEsol, each self-consistent. A binding energy is the total energy with one core electron taken from one atom, less the ground state's, with the atoms held. The valence electrons relax about the hole. The hole is spherical and has no spin, and the other core electrons are frozen, so there are no multiplets, spin–orbit splittings, satellites or widths. The structures were relaxed beforehand in our DFT code's HSE06. The runs have the one k-point (¼, ¼, ¼). The electron leaves the cell, and the hole's periodic images are removed by this study's own solution of Komsa and Pasquarello's model, with the layers' calculated optical permittivities. That leaves a lone hole at its nearest interface, with the thick layer on each side going on for ever, and with any layer of under 8.5 Å between them as it is. No layer has free carriers. The defect has the lowest form that a search found near its site, from starts that were built by rule or proposed by learned potentials. It's named as it was built, and its bonds show what it became. Only a few of the added and near atoms have a hole. Most near ones were picked for a bond to an added atom or for the largest change of their potential in our DFT code, so they aren't typical. Each charge has the spin that a search for lower electronic states found in our DFT code, and keeps it with the hole. Of the charges that stayed at the defect, those given are up to three that HSE06 has lowest as the Fermi level crosses the gap of GaN, with the one at its top, and the neutral one of a bare O vacancy. None under −4 was tried, and those over +4 only for some impurities and added protons. The defect's own images are removed by that model too, with static permittivities, and its cell is lined up with the clean stack at the far atoms. The PAW files are Ga_d, H, N, O and Si_GW. VASP's warning from BRMIX comes once, as a charged cell's run starts from neutral atoms' densities, and is harmless there. Where mixing didn't settle, a run went on by direct minimisation, and any error from FEXCP is that first try's.", "known_errors": "Against measurements, this study's HSE06 values (r²SCAN's at metals) were off on average by 0.32 eV (28.4%) in 55 shifts of atoms at interfaces or defects (with the right sign in 50 of the 51 of 0.3 eV or more), 0.33 eV (12.1%) in 16 shifts between layers (with the right sign in 16 of the 16 of 0.3 eV or more) and 0.42 eV (42% of a typical shift of 1 eV) in 38 lines counted from another element's or from a metal's Fermi level. Our marks are 25% with nine right signs in ten for each of the first two groups, and 0.5 eV for the third. By those, the first misses. Without GeO₂'s values, whose miss led us to change Ge's PAW file, the first group was 0.29 eV (26.6%) off, and the first misses. 49 more measured values have no calculated one. A measured peak's assignment to a bonding is itself often inferred, and some were measured on another shell, as Ga's and Ge's 3d. Of the shifts in the first two groups, Si's 36 were 0.20 eV (10.8%) off; O's 12 were 0.50 eV (32.1%) off. As a test of the frozen core, HSE06's shifts between gas molecules were set against all-electron ΔSCF in PySCF: Si 2p was, on average over 5 shifts, 0.26 eV (12%) too large; O 1s was, on average over 15 shifts, 0.02 eV (1%) off. In r²SCAN, a cell of twice the area moved six shifts in three clean stacks by up to 0.04 eV (4% of a shift of 1 eV), and a 4 × 4 mesh of k-points by up to 0.01. A shift between two layers includes this model's interface dipole. Its error can only be judged from the band offsets, which have the functional's own error too. Over this study's defects the size checks average 0.02, 0.03 and 0.07 eV at charges 0, ±1 and ±2 (about 9, 3 and 6% of the initial-state changes), though far-reaching forms have none. At ±3 and ±4, where few have one, the correction for the defect's images averages 0.4 eV (25%). No higher charge has one, so those are the least sure. ", "conventions": "A shift is positive where the binding energy is higher, and counts from a layer's mean line in the clean stack: Si 2p and O 1s from that of the amorphous SiO₂. A mean line is that of the layer's regular inner atoms, with their mean initial state and the mean screening of up to three of them. A shift's initial-state part is that of the core's Kohn–Sham level in the ground state, and its final-state part is the rest, which comes from how the hole is screened. Each binding energy is calculated as a difference from the same line in a gas, and put on an absolute scale by the measured Si 2p at 107.3 eV in SiH₄ (as given in Ozaki, arXiv:1607.05544, 2016) and O 1s at 539.9 eV in H₂O (as given in Huang, J. Chem. Theory Comput., 20, 7990, 2024). A shift uses no measured value. The valence edge of GaN is its bulk's, at the layer's middle in the clean stack, in each functional's own bands, and a crystal's includes spin–orbit coupling. Its distance from this cell's last filled level is our DFT code's, with r²SCAN's for PBEsol. A measurement from the Fermi level is higher by that level's height over the edge. An IAO charge is an atom's charge in our DFT code's intrinsic atomic orbitals, in HSE06, without the hole. Atoms keep their numbers in the clean stack. A depth counts from the plane that divides two layers, which an interface's own atoms can lie on either side of. Both interfaces are GaN(1-100) under SiO₂. Added atoms follow the last. A change is an atom's binding energy with the defect, less its own in the clean stack. Places in Å count from the defect's centre, with z across the layers. A size check is what a cell of twice the area, relaxed again, would add to a line's initial-state part, going by the potential at that atom in our DFT code's HSE06. The values don't include it.", "mean_lines_of_the_clean_stack": [{"line": "Si 2p", "layer": "amorphous SiO₂", "inner_atoms": 19, "of_which_a_hole_counts_in_the_mean": 3, "shift_eV": "the zero", "Si 2p binding energy from the valence edge of GaN, eV": {"HSE06": 100.63, "r²SCAN": 101.19, "PBEsol": 101.28}, "standard_deviation_of_their_initial_state_shifts_in_PBEsol_eV": 0.22, "slope_of_the_layer's_initial_state_shifts_along_z_in_PBEsol_eV_per_nm": 0.37, "part of the line that is screening by the other layers, in the continuum model, eV": -0.16}, {"line": "O 1s", "layer": "amorphous SiO₂", "inner_atoms": 36, "of_which_a_hole_counts_in_the_mean": 3, "shift_eV": "the zero", "O 1s binding energy from the valence edge of GaN, eV": {"HSE06": 529.73, "r²SCAN": 530.36, "PBEsol": 530.69}, "standard_deviation_of_their_initial_state_shifts_in_PBEsol_eV": 0.16, "slope_of_the_layer's_initial_state_shifts_along_z_in_PBEsol_eV_per_nm": 0.37, "part of the line that is screening by the other layers, in the continuum model, eV": -0.13}], "the_same_atoms_in_the_clean_stack": [{"atom": "Si195", "place": "0.8 Å into the amorphous SiO₂ from interface 2", "bonds_angstrom": {"O206": 1.593, "O230": 1.599, "O268": 1.638, "N11": 1.781}, "iao_charge": 1.73, "Si 2p shift, eV": {"HSE06": -0.7, "r²SCAN": -0.72, "PBEsol": -0.7}, "parts_of_PBEsol's_shift_eV": {"initial_state": -0.15, "final_state": -0.55}}, {"atom": "Si186", "place": "1.0 Å into the amorphous SiO₂ from interface 2", "bonds_angstrom": {"O238": 1.591, "O223": 1.594, "O230": 1.636, "N4": 1.812}, "iao_charge": 1.72, "Si 2p shift, eV": {"HSE06": -0.8, "r²SCAN": -0.82, "PBEsol": -0.8}, "parts_of_PBEsol's_shift_eV": {"initial_state": -0.25, "final_state": -0.55}}, {"atom": "O210", "place": "0.6 Å into the amorphous SiO₂ from interface 2", "bonds_angstrom": {"Si197": 1.578, "Ga6": 1.785}, "bond_angles_degrees": [123], "iao_charge": -0.87, "O 1s shift, eV": {"HSE06": -1.71, "r²SCAN": -1.73, "PBEsol": -1.68}, "parts_of_PBEsol's_shift_eV": {"initial_state": -0.71, "final_state": -0.97}}], "with_the_defect": [{"charge": "+2", "net_spin_moment_mu_B": 0, "Fermi levels at which our DFT code's HSE06 has it lowest of the charges that stayed at the defect, in eV over the valence edge of GaN where that layer comes nearest, in a gap of 3.21 eV": [0.0, 1.59], "place": "1.4 Å into the amorphous SiO₂ from interface 2", "new_bonds_angstrom": {"Si186–O248": 1.71, "Si195–O210": 1.85}, "broken_bonds_angstrom": {"Ga13–O248": 2.75}, "atoms_with_a_hole": [{"atom": "Si195", "which": "2.2 Å from the defect's centre", "place": "0.7 Å into the amorphous SiO₂ from interface 2", "bonds_angstrom": {"O206": 1.573, "O268": 1.661, "N11": 1.786, "O210": 1.846}, "iao_charge": 1.71, "Si 2p shift, eV": {"HSE06": 1.38, "r²SCAN": 1.24, "PBEsol": 1.14}, "parts_of_PBEsol's_shift_eV": {"initial_state": 1.99, "final_state": -0.85}, "change_eV": {"HSE06": 2.08, "r²SCAN": 1.95, "PBEsol": 1.84}, "parts_of_PBEsol's_change_eV": {"initial_state": 2.14, "final_state": -0.3}, "size_check_eV": -0.26}, {"atom": "Si186", "which": "2.7 Å from the defect's centre", "place": "0.9 Å into the amorphous SiO₂ from interface 2", "bonds_angstrom": {"O238": 1.581, "O223": 1.583, "O248": 1.71, "N4": 1.821}, "iao_charge": 1.72, "Si 2p shift, eV": {"HSE06": 0.49, "r²SCAN": 0.41, "PBEsol": 0.37}, "parts_of_PBEsol's_shift_eV": {"initial_state": 1.01, "final_state": -0.64}, "change_eV": {"HSE06": 1.28, "r²SCAN": 1.23, "PBEsol": 1.17}, "parts_of_PBEsol's_change_eV": {"initial_state": 1.25, "final_state": -0.08}, "size_check_eV": -0.09}, {"atom": "O210", "which": "4.0 Å from the defect's centre", "place": "0.5 Å into the amorphous SiO₂ from interface 2", "bonds_angstrom": {"Si197": 1.66, "Si195": 1.846, "Ga6": 1.93}, "bond_angles_degrees": [87, 117, 131], "iao_charge": -0.82, "O 1s shift, eV": {"HSE06": 1.18, "r²SCAN": 1.07, "PBEsol": 0.99}, "parts_of_PBEsol's_shift_eV": {"initial_state": 2.16, "final_state": -1.17}, "change_eV": {"HSE06": 2.89, "r²SCAN": 2.8, "PBEsol": 2.67}, "parts_of_PBEsol's_change_eV": {"initial_state": 2.87, "final_state": -0.2}, "size_check_eV": -0.22}], "near_atoms_angstrom": {"Si195": [1.99, 0.7, 0.68], "O238": [-2.12, -0.14, -0.75], "O206": [1.08, 1.97, 0.49], "N11": [1.29, -0.25, 2.03], "O233": [-0.4, -1.78, -1.68], "Si186": [-2.53, 0.76, 0.49], "Si184": [-1.9, -1.74, -1.08], "N4": [-2.11, -0.17, 2.0], "O223": [-1.9, 2.21, 0.55], "O268": [2.97, -0.36, -0.13], "Ga21": [-0.43, 0.37, 2.94], "Ga9": [1.2, -2.24, 2.1], "O257": [-2.0, -2.61, 0.26], "O220": [0.88, -3.16, 0.58], "Ga3": [-2.01, -2.2, 2.01], "Ga5": [1.11, 2.93, 2.12], "Si198": [0.42, -2.36, -2.95], "O210": [3.59, 1.59, 0.9]}, "PBEsol's initial-state changes of the near atoms' lines, with no hole, eV": {"Si195 2p": 2.14, "O238 1s": 1.3, "O206 1s": 1.6, "N11 1s": 1.43, "O233 1s": 0.87, "Si186 2p": 1.25, "Si184 2p": 0.93, "N4 1s": 0.92, "O223 1s": 0.8, "O268 1s": 1.49, "Ga21 2p": 1.02, "Ga9 2p": 0.89, "O257 1s": 0.73, "O220 1s": 0.74, "Ga3 2p": 0.82, "Ga5 2p": 1.2, "Si198 2p": 0.61}}, {"charge": "0", "net_spin_moment_mu_B": 0, "Fermi levels at which our DFT code's HSE06 has it lowest of the charges that stayed at the defect, in eV over the valence edge of GaN where that layer comes nearest, in a gap of 3.21 eV": [1.6, 3.21], "place": "1.4 Å into the amorphous SiO₂ from interface 2", "new_bonds_angstrom": {"Si186–Si195": 2.48}, "atoms_with_a_hole": [{"atom": "Si195", "which": "1.4 Å from the defect's centre", "place": "0.8 Å into the amorphous SiO₂ from interface 2", "bonds_angstrom": {"O206": 1.608, "O268": 1.684, "N11": 1.796, "Si186": 2.484}, "iao_charge": 1.26, "Si 2p shift, eV": {"HSE06": -1.29, "r²SCAN": -1.37, "PBEsol": -1.27}, "parts_of_PBEsol's_shift_eV": {"initial_state": -0.16, "final_state": -1.11}, "change_eV": {"HSE06": -0.59, "r²SCAN": -0.65, "PBEsol": -0.57}, "parts_of_PBEsol's_change_eV": {"initial_state": -0.01, "final_state": -0.56}, "size_check_eV": -0.04}, {"atom": "Si186", "which": "1.5 Å from the defect's centre", "place": "0.9 Å into the amorphous SiO₂ from interface 2", "bonds_angstrom": {"O238": 1.597, "O223": 1.606, "N4": 1.837, "Si195": 2.484}, "iao_charge": 1.34, "Si 2p shift, eV": {"HSE06": -1.43, "r²SCAN": -1.5, "PBEsol": -1.38}, "parts_of_PBEsol's_shift_eV": {"initial_state": -0.34, "final_state": -1.04}, "change_eV": {"HSE06": -0.63, "r²SCAN": -0.67, "PBEsol": -0.58}, "parts_of_PBEsol's_change_eV": {"initial_state": -0.09, "final_state": -0.49}, "size_check_eV": -0.02}, {"atom": "O210", "which": "4.6 Å from the defect's centre", "place": "0.6 Å into the amorphous SiO₂ from interface 2", "bonds_angstrom": {"Si197": 1.58, "Ga6": 1.787}, "bond_angles_degrees": [124], "iao_charge": -0.87, "O 1s shift, eV": {"HSE06": -1.79, "r²SCAN": -1.8, "PBEsol": -1.76}, "parts_of_PBEsol's_shift_eV": {"initial_state": -0.77, "final_state": -0.99}, "change_eV": {"HSE06": -0.08, "r²SCAN": -0.07, "PBEsol": -0.07}, "parts_of_PBEsol's_change_eV": {"initial_state": -0.05, "final_state": -0.02}, "size_check_eV": -0.01}], "near_atoms_angstrom": {"Si195": [1.17, 0.36, 0.64], "Si186": [-1.3, 0.41, 0.48], "O238": [-2.0, -0.34, -0.74], "O206": [1.31, 1.96, 0.67], "N11": [1.19, -0.38, 2.28], "O268": [2.65, -0.22, 0.06], "O223": [-1.76, 1.95, 0.54], "O233": [-0.43, -2.13, -1.67], "N4": [-1.9, -0.33, 2.06], "Si184": [-1.92, -1.94, -1.04], "Ga21": [-0.41, 0.28, 3.18], "O220": [0.85, -3.18, 0.69], "Ga9": [1.16, -2.33, 2.26], "O257": [-2.03, -2.8, 0.31], "Ga3": [-1.98, -2.31, 2.06], "Ga5": [1.19, 2.87, 2.22], "N23": [-0.41, 2.24, 3.14], "O210": [4.2, 1.82, 0.79]}, "PBEsol's initial-state changes of the near atoms' lines, with no hole, eV": {"Si195 2p": -0.01, "Si186 2p": -0.09, "O238 1s": 0.22, "O206 1s": 0.0, "N11 1s": -0.07, "O268 1s": -0.15, "O223 1s": -0.04, "O233 1s": 0.14, "N4 1s": -0.04, "Si184 2p": 0.08, "Ga21 2p": -0.06, "O220 1s": 0.0, "Ga9 2p": -0.03, "O257 1s": 0.05, "Ga3 2p": 0.0, "Ga5 2p": -0.02, "N23 1s": -0.07}}], "agreement_of_the_functionals_on_the_changes": {"margin": 0.1, "all methods": {"on_each_atom's_sign": {"agree": 5, "disagree": 0, "too_close_to_tell": 1}, "on_each_pair's_order": {"agree": 14, "disagree": 0, "too_close_to_tell": 1}}, "r²SCAN against HSE06": {"on_each_atom's_sign": {"agree": 5, "disagree": 0, "too_close_to_tell": 1}, "on_each_pair's_order": {"agree": 14, "disagree": 0, "too_close_to_tell": 1}, "mean_difference": -0.06, "mean_absolute_difference_as_percent_of_the_mean_size": 5.0, "mean_absolute_difference_in_changes_between_atoms_as_percent_of_their_mean_size": 3.2}, "PBEsol against HSE06": {"on_each_atom's_sign": {"agree": 5, "disagree": 0, "too_close_to_tell": 1}, "on_each_pair's_order": {"agree": 14, "disagree": 0, "too_close_to_tell": 1}, "mean_difference": -0.0817, "mean_absolute_difference_as_percent_of_the_mean_size": 8.6, "mean_absolute_difference_in_changes_between_atoms_as_percent_of_their_mean_size": 8.5}}, "median minutes for one hole on 32 CPUs, with each functional starting from the last one's orbitals": {"PBEsol": 6.5, "r²SCAN": 7.0, "HSE06": 57.7}, "run_times": ["single points of the ground state in VASP, in PBEsol, then r²SCAN, then HSE06, 3 runs (268 to 269 atoms): 3,316 to 6,064 s each on 32 vCPUs (AMD EPYC).", "single points with a core hole in VASP, in PBEsol, then r²SCAN, then HSE06, 15 runs (268 to 269 atoms): 2,968 to 5,266 s each on 32 vCPUs (AMD EPYC, Intel Xeon)."]}